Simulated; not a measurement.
{"formula": "Zn3Mn2Ta4O16", "space_group": "P1", "property": "magnetic ordering temperature, exchange couplings and magnons", "method": {"name": "r²SCAN+U (U = 1.7 eV on Mn) fit to collinear orders' energies, with a classical Monte Carlo", "program": "The DFT code and UppASD 6.0.2", "known_error": "On oxides and fluorides with a U it was mostly too low, and came within a quarter of the measured ordering temperature for 7 of 9 in our first test but only 1 of 11 in a second, where it gave 0.1 to 2 times the measured one, and it was far too high for a ferromagnetic iodide."}, "notes": ["These values belong to the calculated collinear order, which may well not be the real one, and another order would have others.", "The couplings are from the energies of collinear orders, with the relaxed crystal held. 17 runs were made, in cells of up to 50 atoms. The k-meshes have 16 to 36 points.", "The Curie–Weiss temperature is much rougher than an ordering temperature, and can have the wrong sign where couplings compete.", "A coupling's neighbours are the number of such pairs that an atom of its first site has, on average.", "With the same couplings, quantum spins S would have mean-field and Curie–Weiss temperatures (S + 1)/S times as large as these classical ones.", "With a U the couplings and magnons may still be too strong. Classical spins order too low, which can hide that in the temperature.", "An element's sites are numbered as they come in the structure.", "The values leave out spin–orbit coupling.", "The remaining notes are on the crystal's structure and ground state.", "In our tests on oxides, the gap in r²SCAN with a U missed measured ones by 0.5 eV on average, and was about as often too wide as too narrow.", "r²SCAN+U can choose the wrong magnetic order, or give one to a crystal that really has none."], "structure": {"cell": {"a": 5.135, "b": 5.849, "c": 9.934, "alpha": 75.11, "beta": 89.55, "gamma": 87.63}, "sites": [["Zn", "1a", 0, 0, 0], ["Zn", "1a", 0.0468, 0.4444, 0.1183], ["Zn", "1a", 0.533, 0.1056, 0.1268], ["Mn", "1a", 0.0166, 0.2136, 0.5681], ["Mn", "1a", 0.5069, 0.9152, 0.5715], ["Ta", "1a", 0.0221, 0.8408, 0.3387], ["Ta", "1a", 0.5081, 0.2884, 0.8047], ["Ta", "1a", 0.5277, 0.5176, 0.3281], ["Ta", "1a", 0.9879, 0.6087, 0.8028], ["O", "1a", 0.1046, 0.717, 0.9543], ["O", "1a", 0.184, 0.2836, 0.9191], ["O", "1a", 0.1846, 0.0058, 0.4604], ["O", "1a", 0.2023, 0.5327, 0.4342], ["O", "1a", 0.3193, 0.599, 0.7025], ["O", "1a", 0.3373, 0.8338, 0.2211], ["O", "1a", 0.339, 0.1221, 0.6753], ["O", "1a", 0.3972, 0.3601, 0.2027], ["O", "1a", 0.6274, 0.0283, 0.9502], ["O", "1a", 0.6835, 0.4853, 0.9075], ["O", "1a", 0.6868, 0.7713, 0.4363], ["O", "1a", 0.7097, 0.2631, 0.4541], ["O", "1a", 0.8182, 0.876, 0.6799], ["O", "1a", 0.8415, 0.3635, 0.6955], ["O", "1a", 0.8445, 0.6372, 0.2244], ["O", "1a", 0.9106, 0.1128, 0.1823]], "relaxed_in": "r²SCAN+U (U = 1.7 eV on Mn)", "starting_structure": "a calculated one from the Materials Project"}, "values": {"curie_temperature_K": null, "mean_field_temperature_K": null, "curie_weiss_temperature_K": -35, "model_keeps_the_order": null, "magnon_bandwidth_meV": null, "mean_spins_with_what_they_induce_μB": {"Mn1": 4.0, "Mn2": 4.0}, "chief_couplings": [{"pair": "Mn1–Mn2", "distance_Å": 3.0, "neighbours": 1, "spins": "opposed", "J_meV": -10.6}, {"pair": "Mn1–Mn2", "distance_Å": 3.2, "neighbours": 1, "spins": "opposed", "J_meV": 0.46}, {"pair": "Mn1–Mn2", "distance_Å": 4.78, "neighbours": 1, "spins": "opposed", "J_meV": 0.2}, {"pair": "Mn1–Mn2", "distance_Å": 4.91, "neighbours": 1, "spins": "opposed", "J_meV": -0.11}, {"pair": "Mn1–Mn1", "distance_Å": 5.13, "neighbours": 2, "spins": "parallel", "J_meV": 0.29}, {"pair": "Mn1–Mn1", "distance_Å": 5.85, "neighbours": 2, "spins": "parallel", "J_meV": 0.08}, {"pair": "Mn2–Mn2", "distance_Å": 5.13, "neighbours": 2, "spins": "parallel", "J_meV": 0.6}]}, "ground_state": {"method": "r²SCAN+U", "program": "dft", "energy_above_hull_meV_per_atom": 53, "magnetic_order": "ferrimagnetic"}, "notes_on_the_results": {"notes": ["They are fitted to E = −Σ J e·e over pairs of unit vectors, so a positive J favours parallel spins. There are 8 couplings, out to 9.9 Å, which take in those of longer bonds. Of the couplings, 1 is too small to tell from none, and taken as none. The fit has no separate term for one bond within that reach, at 5.85 Å, so its coupling is either missing or taken in by others. The fit misses the energies by 0.03 meV per spin, where those energies span 12 meV per spin.", "All of one atom's couplings add up to: Mn1 +10.8, Mn2 +11.2 meV. In such a sum each counts as positive where it favours this order. In the model, parallel spins lie 10 meV per spin above this order, with the structure held.", "Cooled in UppASD, the model ends in a spiral or canted state, 0.04 meV per spin below this order. That gain is 0.6% of the cooled state's energy. In that state the Mn1–Mn2 pairs at 4.78 Å that are opposed in this order have a mean cosine of +0.42, and the Mn1–Mn2 pairs at 4.91 Å that are opposed in this order have a mean cosine of −0.09. The gain is under twice what the fit misses its own energies by, so it doesn't show which state is really lower.", "In a classical Monte Carlo (UppASD) it is disordered even at a twenty-fifth of the 43 K of mean field, so no ordering temperature or magnons are given. Its couplings of over a twentieth of the strongest join the spins only into chains.", "The remaining notes are on the crystal's structure and ground state.", "Its opposed Mn moments are equal, as in an antiferromagnet, and it counts as ferrimagnetic only because no symmetry relates their sites."]}, "run_times": {"this_property": ["r²SCAN+U single point, 17 runs (spin-polarised): from 19 s (25 atoms, 36 k-points) to 39 s (50 atoms, 20 k-points) on 16 vCPUs (AMD EPYC), summing to 9.1 min.", "UppASD, classical Heisenberg Monte Carlo temperature scan with the model's ground state (2 spins and 7 couplings per cell, supercells of some thousands of spins): 24 s on 16 vCPUs (AMD EPYC).", "Together these used 2.5 vCPU-hours."]}}